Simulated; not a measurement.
{"step": "Rh(acac)2* → Rh(acac)* + acac*", "abbreviations": {"acac": "acetylacetonate, C5H7O2"}, "face": "Rh(211)", "about": "Part of a network of reactions for the thermal atomic layer deposition of Rh on itself. The slab was cut from the crystal at rev-vdW-DF2's lattice (a = 3.811 Å), and is 8.4 Å thick, with its lowest 50% of atoms held. It has (111) terraces three atoms wide, between (100) steps. In rev-vdW-DF2's tests of this slab with Cl, CO and an adatom, a finer k-mesh than the energies' moved an energy of adsorption by up to 0.02 eV (1.3%), a wider cell (where the site was the same) by 0.006 eV (0.4%), and more held layers by 0.03 eV (1.7%), where the percentages are of those energies' mean size. The clean slab has no moment in rev-vdW-DF2, but r²SCAN+rVV10 has a magnetic state that is 2 meV an atom lower, which isn't used.", "method": "Plane-wave PAW DFT in our DFT code. rev-vdW-DF2 made the structures and vibrations, from starts that learned potentials proposed, and r²SCAN+rVV10, optB88-vdW and RPBE are single points on those structures. optB88-vdW is close kin to rev-vdW-DF2, so their agreement shows little, and RPBE has no dispersion, so it binds large fragments too weakly. A star marks what is adsorbed. Each fragment is alone in its cell on a clean face, where a film that grows is crowded and rough. Energies are electronic, with no zero-point energy unless they say so. The slab is Rh120, with its lowest 60 atoms held, in a cell of 1.78 nm² by 25 Å, with a dipole correction. Its k-mesh is 2×2 shifted for structures and 2×2 shifted for energies, which are extrapolated from a Gaussian smearing of 0.2 eV. Each energy had a search for lower electronic states. rev-vdW-DF2's also tested for a magnet, and the other methods have spin only where it found one. Wavenumbers are with the slab held still, so by the reduced mass the stretch of a bond to one of its atoms is too low, by up to about half where that atom is much the lighter. Reactants and products are each at their lowest found, and apart, from runs that aren't among those timed here. Atoms count as bonded within 1.22 times the sum of their covalent radii plus 0.1 Å, and hollows of different stacking aren't told apart.", "search": "The learned potential PET-MAD began 32 scans, and refined the lowest, which it also tried at 24 other places. Another learned potential climbed from 32 copies of the lowest tops. DFT tried 4 of the lowest paths, and a lower one may exist. Moves between sites and conformers are taken to be faster than the step. One calculator jumped between all these structures, which is the likely cause of any warning on its trajectory's energy.", "known_errors": ["Against 15 barriers of small molecules on Ru, Rh, Ir and NiAl, derived from measurements (three are those of functionals that match molecular beams, one of them RPBE), the mean absolute error was 0.41 eV (46% of the mean size) in rev-vdW-DF2, 0.50 (55%) in r²SCAN+rVV10, 0.35 (39%) in optB88-vdW and 0.16 (18%) in RPBE. On average rev-vdW-DF2 put the 7 from the gas 0.56 eV (77%) too low, the 5 splittings on the surface 0.29 eV (31%) too low and the 3 recombinations 0.28 eV (22%) too high. In rev-vdW-DF2, 29 differences between them of over 0.2 eV (0.87 on average) were 58% off, and 86% had the right sign. So rev-vdW-DF2 missed our pass mark (0.2 eV and 25%, with differences under 50% off and 85% right in sign). RPBE met it. Trends between faces are barely tested. No measured case had a halogen, a precursor or a large ligand, or was on Mo or a silicide.", "In all 26 whole reactions that were checked against tabulated enthalpies (of metal halides, carbonyls and RuO₄), all four methods put the way from the gaseous precursor to the film too far uphill, by a mean 1.6 to 1.9 eV a molecule (47% to 57% of the mean size). Their spread doesn't show this error, and how it's shared among the steps is unknown.", "A random 162 steps were searched again on PET-MAD alone, about three times as hard and from another seed. In rev-vdW-DF2 its top was over 0.1 eV lower (about 14% of a typical barrier) in 24, and that much higher in 11. Only 10 of the lower ones were converged saddles that lead to the products, and those were at most 0.5 eV lower.", "As a test of the program alone, VASP made r²SCAN+rVV10 single points on the same structures for 1099 steps of smaller fragments without spin. Its barriers differed from our DFT code's by a mean 0.004 eV (0.6% of their mean size), and by at most 0.03."], "outcome": "The top is a saddle that was converged on DFT's forces, with a negative curvature along its mode. DFT relaxations from its two sides gave the structures before and after it. Those could stop at 0.05 eV/Å, so either may be a shelf and no true minimum.", "top_above_the_reactants_eV": {"rev-vdW-DF2": 0.53, "r²SCAN+rVV10": 0.5, "optB88-vdW": 0.45, "RPBE": 0.63, "range": "0.18 eV, 34% of their mean size (0.08 eV without RPBE)"}, "reaction_energy_eV": {"rev-vdW-DF2": -0.3, "r²SCAN+rVV10": -0.34, "optB88-vdW": -0.27, "RPBE": -0.4, "range": "0.13 eV, 40% of their mean size (0.07 eV without RPBE)", "signs": "agree"}, "rates": {"about": "By transition-state theory, at kT/h over the highest in free energy of the top and the two sides, with no tunnelling, diffusion or count of equivalent paths. Where two fragments meet, a constant is per site, and is to be multiplied by both coverages. The adsorbate's atoms vibrate harmonically on a rigid slab, with imaginary modes and those under 50 cm⁻¹ raised to that, which understates the entropy of what is loosely bound.", "°C": [200, 300, 400], "forward": {"rev-vdW-DF2_zero_point_change_to_the_top_eV": -0.03, "rev-vdW-DF2_prefactor_over_the_top_at_300_°C_per_s": "1.9e+13", "log10_rate_constant_per_s": {"rev-vdW-DF2": [7.8, 8.8, 9.5], "r²SCAN+rVV10": [8.2, 9.1, 9.8], "optB88-vdW": [8.8, 9.6, 10.2], "RPBE": [6.8, 8.0, 8.8], "range": [2.0, 1.6, 1.4], "range_without_RPBE": [1.0, 0.8, 0.7]}}, "backward": {"rev-vdW-DF2_zero_point_change_to_the_top_eV": -0.03, "rev-vdW-DF2_prefactor_over_the_top_at_300_°C_per_s": "1.3e+13", "log10_rate_constant_per_s": {"rev-vdW-DF2": [4.5, 6.1, 7.1], "r²SCAN+rVV10": [4.4, 6.0, 7.1], "optB88-vdW": [5.8, 7.1, 8.0], "RPBE": [2.5, 4.4, 5.7], "range": [3.3, 2.7, 2.3], "range_without_RPBE": [1.4, 1.1, 0.9]}}}, "in_rev-vdW-DF2": {"apart": {"Rh(acac)2*": "Rh to 5 Rh; C to 1 Rh (×4); O to 1 Rh (×2)", "Rh(acac)*": "Rh to 5 Rh; C to 1 Rh (×2); O to 1 Rh", "acac*": "O to 1 Rh (×2); C to 1 Rh (×2)"}, "along_the_path": {"before": {"eV_against_the_top_on_the_structures_mesh": -0.39, "parting_Rh1–O15_Å": 2.17, "bonded": "Rh to 5 Rh; C to 1 Rh (×4); O to 1 Rh (×2)"}, "top": {"eV_against_the_top_on_the_structures_mesh": 0.0, "parting_Rh1–O15_Å": 3.05, "bonded": "Rh to 5 Rh; C to 1 Rh (×4); O to 1 Rh (×2)"}, "after": {"eV_against_the_top_on_the_structures_mesh": -0.18, "parting_Rh1–O15_Å": 3.84, "bonded": "Rh to 5 Rh; C to 1 Rh (×4); O to 1 Rh (×3)"}}, "at_the_top": {"bonds_to_the_slab_Å": {"Rh1–Rh(s)": [2.54, 2.58, 2.59, 2.63, 2.77], "C6–Rh(s)": [2.27], "O7–Rh(s)": [2.04], "C8–Rh(s)": [2.17], "C20–Rh(s)": [2.31], "O21–Rh(s)": [2.07], "C22–Rh(s)": [2.18]}, "own_bonds_Å": {"C2–C6": 1.51, "C6–O7": 1.32, "C6–C8": 1.45, "C8–C10": 1.45, "C10–C11": 1.51, "C10–O15": 1.26, "C16–C20": 1.51, "C20–O21": 1.31, "C20–C22": 1.45, "C22–C24": 1.45, "C24–C25": 1.51, "Rh1–O29": 2.08, "C24–O29": 1.26}, "bader_charge_e": -0.83, "bader_charges_e": {"Rh1": 0.26, "C2": 0.02, "C6": 0.64, "O7": -1.02, "C8": -0.13, "C10": 0.85, "C11": -0.01, "O15": -1.09, "C16": 0.02, "C20": 0.66, "O21": -1.03, "C22": -0.12, "C24": 0.84, "C25": -0.01, "O29": -1.11}, "work_function_eV": {"clean": 5.14, "with_it": 4.48}, "d_band_centre_of_the_bonded_atoms_when_clean_eV": -1.7, "largest_move_of_a_slab_atom_Å": 0.14, "wavenumbers_cm-1": "64i 37 60 67 70 85 87 92 96 102 107 124 130 144 150 168 196 201 213 217 243 258 264 296 299 370 380 390 395 463 466 524 527 574 583 610 619 805 817 859 867 892 897 946 961 976 982 984 985 988 995 1138 1148 1186 1196 1278 1295 1322 1327 1332 1343 1377 1383 1399 1401 1403 1407 1409 1411 1414 1433 1479 1493 2914 2922 2924 2924 2970 2986 2990 2991 3009 3017 3025 3032 3041 3057", "structure_Å": "Rh1 0.00 0.00 0.79; C2 7.01 0.00 2.29; H3 7.74 0.41 1.58; H4 7.11 -1.10 2.31; H5 7.26 0.39 3.29; C6 5.61 0.42 1.93; O7 5.43 1.72 1.73; C8 4.52 -0.48 2.20; H9 4.78 -1.43 2.69; C10 3.14 -0.07 2.33; C11 2.20 -1.01 3.05; H12 2.56 -1.20 4.08; H13 2.18 -1.99 2.53; H14 1.19 -0.59 3.09; O15 2.68 1.00 1.85; C16 -4.40 3.01 2.82; H17 -4.37 4.10 2.92; H18 -4.48 2.56 3.82; H19 -5.30 2.73 2.25; C20 -3.16 2.47 2.15; O21 -3.13 1.18 1.93; C22 -1.96 3.29 2.10; H23 -2.07 4.31 2.49; C24 -0.61 2.77 2.20; C25 0.48 3.76 2.52; H26 0.56 3.86 3.62; H27 1.44 3.39 2.15; H28 0.26 4.76 2.11; O29 -0.28 1.55 2.14; Rh(s) 0.49 -1.42 -1.32; Rh(s) -0.08 1.26 -1.42; Rh(s) 2.32 0.34 -0.68; Rh(s) -1.70 -1.86 0.03; Rh(s) -2.35 0.76 0.06; Rh(s) 4.82 -0.59 0.05; Rh(s) 4.26 2.09 0.11; Rh(s) -2.77 3.43 0.09"}}, "notes": ["Whatever has over nine atoms other than H is in a wider cell than the rest. Each energy is taken against its own cell's clean slab."], "run_times": ["a search for a fragment's poses with the learned potential PET-MAD (149 atoms): 1,575 s on 16 vCPUs (AMD EPYC).", "a search for a step's saddles with the learned potential PET-MAD (149 atoms): 3,521 s on 16 vCPUs (AMD EPYC).", "rev-vdW-DF2 search for a saddle and its ends in our DFT code, with the learned potential PET-MAD choosing the steps, 2 runs (149 atoms): 2,229 to 3,893 s each on 16 vCPUs (AMD EPYC).", "rev-vdW-DF2 relaxation of a slab in our DFT code (120 atoms): 124 s on 16 vCPUs (AMD EPYC).", "rev-vdW-DF2 single point on a slab in our DFT code, with a search for lower electronic states, 3 runs (120 to 149 atoms): 351 to 706 s each on 16 vCPUs (AMD EPYC, Intel Xeon).", "r²SCAN+rVV10 single point on a slab in our DFT code, with a search for lower electronic states, 2 runs (120 to 149 atoms): 295 to 368 s each on 16 vCPUs (AMD EPYC).", "optB88-vdW single point on a slab in our DFT code, with a search for lower electronic states, 2 runs (120 to 149 atoms): 85 to 274 s each on 16 vCPUs (AMD EPYC, Intel Xeon).", "RPBE single point on a slab in our DFT code, with a search for lower electronic states, 2 runs (120 to 149 atoms): 101 to 174 s each on 16 vCPUs (AMD EPYC, Intel Xeon).", "searches for saddles and their ends with a learned potential, and not DFT (149 atoms): 46 s on one shared H100.", "rev-vdW-DF2 force constants of an adsorbate by finite differences in our DFT code, 5 runs (149 atoms): 1,506 to 5,718 s each on 16 vCPUs (AMD EPYC, Intel Xeon)."]}